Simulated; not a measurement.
{"formula": "MgMn2Fe2(PO4)4", "space_group": "P1", "property": "relaxed structure and formation energy", "method": {"name": "r²SCAN+U (U = 1.7 eV on Mn and 2.5 eV on Fe)", "program": "dft", "known_error": "On oxides and halides with a U in our tests, it missed measured formation enthalpies by 0.03 eV per atom and volumes by 1% on average. Its competing phases and elements may have used any of our builds. Put on one zero, their energies agreed within 0.13 meV per atom in nine of ten, but about one magnetic run in fifty ended in another state."}, "notes": ["The hull is built from a list of measured and predicted phases of these elements, in the same method. Most of those were relaxed by a learned potential and then loosely by DFT, which in a few left the potential's cell as it was.", "The energies of the metals with a U, and of O₂, F₂ and Cl₂, each have a shift that is fitted to measured formation enthalpies.", "A label such as Mn1 counts that element's sites, in the structure's order.", "The formation energy is relative to hcp Mg, Mn's fitted energy, Fe's fitted energy, black P (measured enthalpies usually start from red P or else from white P, which lies higher) and O₂'s fitted energy.", "Its gap is called direct or indirect in the zone of the magnetic cell, which is twice as large as the crystal's primitive cell and folds its bands.", "In our tests on oxides, the gap in r²SCAN with a U missed measured ones by 0.5 eV on average, and was about as often too wide as too narrow.", "r²SCAN+U can choose the wrong magnetic order, or give one to a crystal that really has none."], "caution": "Some of these results are doubtful; see the notes after them.", "values": {"formation_energy_eV_per_atom": -2.369, "energy_above_hull_meV_per_atom": 43, "band_gap_eV": 0.34, "gap_is_direct": false, "least_direct_gap_eV": 0.39, "density_g_per_cm3": 3.55, "volume_Å3_per_atom": 11.69, "magnetic_order": "antiferromagnetic", "kind_of_order_is_decided_in_this_method": false, "net_moment_μB_per_formula_unit": 0.0, "dimensions_of_bonding": 3, "is_polar": true, "nearest_neighbours_Å": {"P–O": 1.5, "Fe–O": 1.89, "Mn–O": 1.9, "Mg–O": 2.07}, "neighbours": {"Mg": "6 O at 2.07 to 2.17 Å [MgO₆ octahedron, angles 69 to 111°]", "Mn1": "6 O at 1.90 to 2.40 Å", "Mn2": "6 O (5 at 2.03 to 2.31 and 1 at 2.60 Å)", "Fe1": "6 O at 2.01 to 2.42 Å", "Fe2": "6 O at 1.89 to 2.22 Å [FeO₆ octahedron, uneven bonds, angles 70 to 114°]", "P1, P2, P3 and P4": "4 O at 1.50 to 1.60 Å", "O1 and O4": "1 P at 1.50 to 1.52 Å and 1 Mn at 1.90 to 2.03 Å (P–O–Mn 131 to 140°)", "O2 and O3": "1 P at 1.57 to 1.58 Å and 2 Fe at 2.03 to 2.08 Å", "O5": "1 P at 1.56 Å, 1 Mg at 2.08 Å and 2 Mn at 2.23 and 2.40 Å", "O6 and O8": "1 P at 1.52 to 1.56 Å, 1 Mg at 2.07 to 2.17 Å and 1 Fe at 2.00 to 2.24 Å", "O7": "1 P at 1.54 Å and 2 Mn at 1.93 and 2.60 Å", "O9": "1 P at 1.56 Å, 1 Mn at 2.02 Å and 1 Mg at 2.14 Å", "O10": "1 P at 1.53 Å and 2 Fe at 2.03 and 2.42 Å", "O11": "1 P at 1.52 Å, 1 Mg at 2.07 Å and 1 Mn at 2.31 Å", "O12": "1 P at 1.58 Å, 1 Mg at 2.10 Å and 2 Fe at 2.22 and 2.35 Å", "O13 and O15": "1 P at 1.55 to 1.60 Å and 2 Mn at 2.00 to 2.16 Å", "O14 and O16": "1 P at 1.50 to 1.52 Å and 1 Fe at 1.89 to 2.01 Å (P–O–Fe 136 to 140°)"}, "shortest_distances_of_other_pairs_Å": {"Mg–Mn": 3.27, "Mg–Fe": 3.29, "Fe–Fe": 3.74, "Mn–Mn": 3.81}, "lowest_mixture_of_other_formulas": [{"formula": "MgMnP2O7", "space_group": "C2", "share_of_atoms": 0.44, "formation_energy_eV_per_atom": -2.666, "structure_is_from": "the Materials Project"}, {"formula": "FePO4", "space_group": "P-1", "share_of_atoms": 0.24, "formation_energy_eV_per_atom": -2.197, "structure_is_from": "the Materials Project"}, {"formula": "Mn2P2O7", "space_group": "C2/m", "share_of_atoms": 0.22, "formation_energy_eV_per_atom": -2.459}, {"formula": "Fe2O3", "space_group": "R-3c", "share_of_atoms": 0.1, "formation_energy_eV_per_atom": -1.703, "structure_is_from": "the Materials Project"}], "energy_above_that_mixture_meV_per_atom": 43}, "structure": {"cell": {"a": 4.801, "b": 6.03, "c": 10.11, "alpha": 90.54, "beta": 92.73, "gamma": 90.66}, "sites": [["Mg", "1a", -0.0028, 0.0006, 0.0005], ["Mn", "1a", 0.4796, 0.277, 0.7734], ["Mn", "1a", 0.9401, 0.7766, 0.7042], ["Fe", "1a", 0.0604, 0.2552, 0.2899], ["Fe", "1a", 0.5234, 0.7433, 0.2292], ["P", "1a", 0.1053, 0.7599, 0.3991], ["P", "1a", 0.4139, 0.7477, 0.9102], ["P", "1a", 0.5799, 0.2502, 0.0936], ["P", "1a", 0.8988, 0.2687, 0.5991], ["O", "1a", 0.1808, 0.7675, 0.5444], ["O", "1a", 0.2396, 0.5582, 0.326], ["O", "1a", 0.246, 0.9508, 0.3201], ["O", "1a", 0.2124, 0.2537, 0.6285], ["O", "1a", 0.2518, 0.9439, 0.8436], ["O", "1a", 0.2641, 0.2277, 0.096], ["O", "1a", 0.2989, 0.5372, 0.8391], ["O", "1a", 0.3124, 0.7582, 0.0539], ["O", "1a", 0.6876, 0.2424, 0.9508], ["O", "1a", 0.696, 0.4548, 0.1696], ["O", "1a", 0.7282, 0.7749, 0.9047], ["O", "1a", 0.7348, 0.0461, 0.1589], ["O", "1a", 0.7434, 0.0822, 0.6801], ["O", "1a", 0.7909, 0.7579, 0.372], ["O", "1a", 0.7663, 0.4729, 0.664], ["O", "1a", 0.8363, 0.2481, 0.4524]], "relaxed_in": "r²SCAN+U (U = 1.7 eV on Mn and 2.5 eV on Fe)", "before_relaxation": {"source": "a calculated one from the Materials Project", "space_group": "P1", "cell": {"a": 4.891, "b": 6.049, "c": 10.239, "alpha": 90.49, "beta": 91.49, "gamma": 90.22}, "sites": [["Mg", "1a", 0, 0, 0], ["Mn", "1a", 0.4797, 0.2685, 0.7653], ["Mn", "1a", 0.9425, 0.7616, 0.7045], ["Fe", "1a", 0.0287, 0.2586, 0.2869], ["Fe", "1a", 0.5153, 0.7482, 0.2321], ["P", "1a", 0.0712, 0.7589, 0.4015], ["P", "1a", 0.4138, 0.7577, 0.9019], ["P", "1a", 0.5887, 0.248, 0.0994], ["P", "1a", 0.9064, 0.2578, 0.5904], ["O", "1a", 0.165, 0.7602, 0.5459], ["O", "1a", 0.2004, 0.5523, 0.3278], ["O", "1a", 0.2046, 0.9608, 0.3275], ["O", "1a", 0.2126, 0.2505, 0.6093], ["O", "1a", 0.2537, 0.9613, 0.8393], ["O", "1a", 0.2744, 0.2291, 0.112], ["O", "1a", 0.2964, 0.5546, 0.8264], ["O", "1a", 0.3185, 0.7639, 0.0455], ["O", "1a", 0.6819, 0.2432, 0.9561], ["O", "1a", 0.7179, 0.4421, 0.1789], ["O", "1a", 0.7278, 0.7818, 0.8907], ["O", "1a", 0.7527, 0.0452, 0.1616], ["O", "1a", 0.7577, 0.0658, 0.6678], ["O", "1a", 0.7623, 0.7588, 0.3882], ["O", "1a", 0.7704, 0.4587, 0.6638], ["O", "1a", 0.8214, 0.253, 0.4448]]}}, "notes_on_the_results": {"notes": ["DFT reaches this structure both by itself and after a learned potential has taken the relaxation's first steps. No distortion of lower symmetry was looked for, except any that an order of spins or orbitals brings, so the crystal may be unstable against one.", "Through its 6 O, Mg shares edges with 1 Mn, 1 Fe and 2 P, and corners with 2 Mn, 2 Fe and 2 P. Through its 6 O, Mn1 shares an edge with 1 P, and corners with 2 Mg, 4 Mn (Mn–O–Mn 119 to 140°) and 4 P. Through its 6 O, Mn2 shares edges with 1 Mg and 1 P, and corners with 4 Mn (Mn–O–Mn 119 to 140°) and 4 P. Through its 6 O, Fe1 shares edges with 1 Mg and 1 P, and corners with 4 Fe (Fe–O–Fe 123 to 139°) and 4 P. Through its 6 O, Fe2 shares an edge with 1 P, and corners with 2 Mg, 4 Fe (Fe–O–Fe 123 to 139°) and 4 P. Through its 4 O, each P shares edges with 0 to 1 Mg, 0 to 1 Mn and 0 to 1 Fe, and corners with 0 to 1 Mg, 1 to 3 Mn and 1 to 3 Fe.", "The FePO₄ in the mixture lies 17 meV per atom below a measured form, which is in space group P3_121 (COD 1518115).", "No other structure of this formula was found to lie lower.", "The magnetic order is undecided, since the lowest states are too close to rank with confidence.", "Occupations of the d shells' natural orbitals, out of 1 for each spin, with U = 2.5 eV on Fe and 1.7 eV on Mn: Mn1, majority 1.00 × 2, 0.99 × 2, 0.52 and minority 0.19, 0.11, 0.07, 0.06, 0.05; Mn2, majority 1.00 × 2, 0.99, 0.98, 0.96 and minority 0.09, 0.06, 0.04, 0.03, 0.02; Fe1, majority 1.00 × 2, 0.99 × 3 and minority 0.96, 0.10, 0.07, 0.04 × 2; Fe2, majority 1.00 × 3, 0.99 × 2 and minority 0.23, 0.22, 0.12, 0.10, 0.08.", "The electrons with a U may settle in several states, and this is the lowest that a search found in this cell."]}, "run_times": {"relaxation_and_ground_state": ["The learned potential PET-OMat, first guess at the structure, which DFT may not use (25 atoms): 13 s on 4 vCPUs (AMD EPYC).", "r²SCAN+U single point, 51 runs (spin-polarised): from 13 s (50 atoms, 12 k-points, light settings) to 2.8 min (50 atoms, 64 k-points) on 16 vCPUs (AMD EPYC), summing to 47 min.", "r²SCAN+U search for the lowest filling of the orbitals, 2 runs (25 atoms, 12 k-points, spin-polarised, light settings): 3.5 to 8.1 min each on 4 vCPUs (AMD EPYC).", "r²SCAN+U search for the lowest filling of the orbitals (50 atoms, 9 k-points, spin-polarised, light settings): 3.2 min on 16 vCPUs (AMD EPYC).", "r²SCAN+U relaxation, 6 runs (spin-polarised): from 74 s (25 atoms, 48 k-points, 7 steps) to 14 min (25 atoms, 128 k-points, 36 steps) on 16 vCPUs (AMD EPYC), summing to 31 min.", "r²SCAN+U single point, 3 runs (spin-polarised): from 3.3 min (25 atoms, 128 k-points) to 5.2 min (50 atoms, 40 k-points, light settings) on 16 vCPUs (AMD EPYC), summing to 13 min.", "r²SCAN+U relaxation, with its SCF unconverged (25 atoms, 72 k-points, spin-polarised): 4.3 min on 16 vCPUs (AMD EPYC).", "r²SCAN+U relaxation (25 atoms, 72 k-points, spin-polarised, 9 steps): 14 min on 32 vCPUs (AMD EPYC).", "r²SCAN+U single point with band energies, 2 runs (50 atoms, 64 k-points, spin-polarised): 71 s (bands at 14 k-points) and 2.0 min (bands at 100 k-points) on 16 vCPUs (AMD EPYC).", "Together these used 35 vCPU-hours."]}}